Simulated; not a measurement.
{"formula": "Rb3Ac(BO3)2", "space_group": "P-3m1", "property": "effective masses", "method": {"name": "r²SCAN without spin–orbit coupling or phonons, as the bare bands' conductivity masses, averaged over each edge's carriers at 300 K", "program": "The DFT code and BoltzTraP2 26.3.1"}, "notes": ["A carrier's mass is the harmonic mean over directions.", "The distance to the next band is the least at one k-point, among the states within 0.1 eV of the edge.", "Values are capped at 50 mₑ. A heavier mass is only rough, and the interpolation's noise can make it far too light.", "The remaining notes are on the crystal's structure and ground state.", "The gap in r²SCAN is typically 20 to 30% too narrow, by our tests."], "caution": "Some of these results are doubtful; see the notes after them.", "structure": {"cell": {"a": 5.824, "c": 7.253}, "sites": [["Rb", "1a", 0, 0, 0], ["Rb", "2d", "1/3", "2/3", 0.2296], ["Ac", "1b", 0, 0, 0.5], ["B", "2d", "1/3", "2/3", 0.7121], ["O", "6i", 0.1958, 0.8042, 0.7121]], "relaxed_in": "r²SCAN", "starting_structure": "a calculated one from the Alexandria database"}, "values": {"electron_mass_mₑ": 0.5, "electron_masses_by_direction_mₑ": {"in the ab plane": 0.58, "along c": 0.39}, "electron_density_of_states_mass_mₑ": 0.5, "effective_density_of_conduction_states_at_300_K_per_cm3": 8.9e+18, "conduction_bottom_at": "Γ", "distance_to_the_next_conduction_band_eV": 2.2, "hole_mass_mₑ": 3.1, "hole_masses_by_direction_mₑ": {"in the ab plane": 2.1, "along c": "over 50"}, "hole_density_of_states_mass_mₑ": 4.6, "effective_density_of_valence_states_at_300_K_per_cm3": 2.4e+20, "valence_top_at": "Γ", "distance_to_the_next_valence_band_eV": 0.15}, "ground_state": {"method": "r²SCAN", "program": "dft", "energy_above_hull_meV_per_atom": 0, "magnetic_order": "none"}, "notes_on_the_results": {"notes": ["Holes, whose edge lies at Γ: 2.11 mₑ in the ab plane and 180 along c, with a harmonic mean of 3.14. Their density-of-states mass, with all bands and valleys, is 4.56 mₑ. At the edge's own wavevector, the next band lies 0.17 eV lower. Among the states within 0.1 eV of the edge, that vertical distance falls to about 0.15 eV."], "on_the_method": {"known_error": "We have no test on bands as narrow as its holes', whose masses depend strongly on the functional, and whose real carriers often hop as small polarons, while in our tests the electrons' masses of 12 semiconductors were 8% off HSE06's."}}, "run_times": {"this_property": ["r²SCAN single point with band energies, 3 runs (12 atoms, 4×4×4 k-mesh): from 10 s (bands at 11 k-points) to 26 s (bands at 67 k-points) on 4 vCPUs (Intel Xeon), summing to 60 s.", "r²SCAN single point with band energies, 3 runs (12 atoms, 4×4×4 k-mesh): from 13 s to 14 s (both of those: bands at 320 k-points) on 16 vCPUs (AMD EPYC), summing to 41 s.", "BoltzTraP2, band interpolation and Boltzmann transport (12 atoms, 3 bands, 187 irreducible k-points): 11 s on 4 vCPUs (AMD EPYC).", "Together these used 16 vCPU-minutes."]}}